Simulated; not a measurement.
{"formula": "NaCuScTe3", "space_group": "P2_1/m", "property": "Bader charges", "method": {"name": "r²SCAN+rVV10, with Bader's analysis of the density", "program": "our DFT code", "known_error": "In our tests on over 100 crystals, our DFT code's and VASP's mean charges of an element differed by 0.01 e in the median, and by about 0.3 e at most, in perchlorates, where our DFT code's match a calculation with all the electrons."}, "notes": ["Sites are numbered by element in the order of the structure's list, and are given only where an element's atoms differ by 0.05 e or more.", "A Bader charge is not an oxidation state: in a salt it's usually smaller, and in an alloy it also counts how the atoms share the space.", "Our own script averages the atoms' charges, and gives any maximum of the density on a bond between two like atoms of a non-metal or metalloid to those atoms.", "Electrons between the atoms, as in an electride, count as an atom's unless the density has a maximum there.", "The values leave out spin–orbit coupling."], "values": {"mean_charges_e": {"Na": 0.86, "Cu": 0.17, "Sc": 1.67, "Te": -0.9}, "charges_of_unlike_sites_e": {"Te1": -0.97, "Te2": -1.11, "Te3": -0.62}, "mean_basin_volumes_Å3": {"Na": 10.3, "Cu": 14.7, "Sc": 11.5, "Te": 42.3}}, "structure": {"cell": {"a": 8.824, "b": 3.999, "c": 9.8, "beta": 109.11}, "sites": [["Na", "2e", 0.2038, 0.25, 0.2452], ["Cu", "2e", 0.0777, 0.25, 0.5883], ["Sc", "2e", 0.6757, 0.25, 0.1563], ["Te", "2e", 0.0956, 0.25, 0.8583], ["Te", "2e", 0.5618, 0.25, 0.8394], ["Te", "2e", 0.7653, 0.25, 0.4716]], "relaxed_in": "r²SCAN+rVV10", "starting_structure": "a calculated one from the Alexandria database"}, "ground_state": {"method": "r²SCAN+rVV10", "program": "our DFT code", "energy_above_hull_meV_per_atom": 46, "magnetic_order": "none"}, "run_times": {"this_property": ["Our DFT code, r²SCAN+rVV10 single point with Bader charges (12 atoms, 270 k-points): 27 s on 16 vCPUs (Intel Xeon)."]}}